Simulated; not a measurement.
{"formula": "Zr2TiAu", "space_group": "Ama2", "property": "electric field gradients and quadrupole couplings", "method": {"name": "r²SCAN", "program": "dft", "known_error": "These runs use the DFT code's usual PAW data, as the ground state did."}, "notes": ["The gradients are for atoms at rest. Vzz is the tensor's principal value of largest size. A coupling is the size of eQVzz/h, for the isotope's tabulated quadrupole moment Q (Stone, IAEA, INDC(NDS)-0833, 2021). A site's number counts its element's sites in the structure's order.", "Spin–orbit coupling is left out, which can move the gradients at and beside Au. In our tests it moved some heavy elements' by next to nothing, and Bi's in Bi₂Se₃ by over half.", "The gradients are those of the magnetic state, whose order, uneven filling of the orbitals or slight distortion can give a site a gradient or an asymmetry that the structure's symmetry forbids. Where it makes a site's atoms differ, the largest is given. An NQR line leaves out the hyperfine field of that order, which would split it.", "The remaining notes are on the crystal's structure and ground state.", "r²SCAN can give a metal moments that are too large, or that the real one lacks, and can choose the wrong order."], "caution": "Some of these results are doubtful; see the notes after them.", "structure": {"cell": {"a": 5.393, "b": 7.634, "c": 7.588}, "sites": [["Zr", "4a", 0, 0, 0], ["Zr", "4b", 0.25, 0.1254, 0.3874], ["Ti", "4b", 0.25, 0.3771, 0.1354], ["Au", "4b", 0.25, 0.2519, 0.7573]], "relaxed_in": "r²SCAN", "starting_structure": "a calculated one from the Open Quantum Materials Database"}, "values": {"sites": {"Zr1": {"Vzz_1e21_V_per_m2": 14.3, "asymmetry": 0.01, "isotope": "91Zr", "quadrupole_coupling_size_MHz": 60.8, "highest_NQR_line_MHz": 18.2}, "Zr2": {"Vzz_1e21_V_per_m2": 10.5, "asymmetry": 0.04, "isotope": "91Zr", "quadrupole_coupling_size_MHz": 44.9, "highest_NQR_line_MHz": 13.5}, "Ti": {"Vzz_1e21_V_per_m2": 1.28, "asymmetry": 0.44, "isotope": "49Ti", "quadrupole_coupling_size_MHz": 7.66, "highest_NQR_line_MHz": 1.61}, "Au": {"Vzz_1e21_V_per_m2": 1.03, "asymmetry": 0.94, "Vzz_axis": "along a", "isotope": "197Au", "quadrupole_coupling_size_MHz": 13.6, "highest_NQR_line_MHz": 7.75}}}, "ground_state": {"method": "r²SCAN", "program": "dft", "energy_above_hull_meV_per_atom": 28, "magnetic_order": "antiferromagnetic"}, "notes_on_the_results": {"notes": ["By Löwdin's projections in the DFT code, Au's d orbitals hold 9.45 electrons, and dxy + dx²−y² − (dxz + dyz)/2 − dz² is −0.01, with z along the axis of Vzz. These counts move charge from anions to cations, so they compare only between sites with like neighbours, and to about 0.03 electron. A positive imbalance makes Vzz more positive, but uneven p orbitals, which aren't counted, often outweigh it.", "The gradient at Au is less sure than the known error says. Those of linear gold(I) were 11 to 38% too small, and those of square-planar gold(III) up to 1.9 mm/s off, most of all where the measured one is near zero.", "At Zr1, Zr2 and Ti, a coarser mesh of k-points may change the gradient by up to a quarter, or by 0.04 × 10²¹ V/m² where it is small.", "Where the asymmetry is near 1, Vzz's sign and axis say little."]}, "run_times": {"this_property": ["r²SCAN single point with electric field gradients (16 atoms, 588 k-points, spin-polarised): 4.9 min on 16 vCPUs (Intel Xeon).", "r²SCAN single point with electric field gradients on a coarser k-mesh as a check (16 atoms, 280 k-points, spin-polarised): 2.5 min on 16 vCPUs (Intel Xeon).", "r²SCAN single point (16 atoms, 300 k-points, spin-polarised): 80 s on 16 vCPUs (AMD EPYC).", "Together these used 2.3 vCPU-hours."]}}